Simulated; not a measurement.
{"formula": "Ba2CoAuN", "space_group": "P4/mmm", "property": "relaxed structure and formation energy", "method": {"name": "r²SCAN", "program": "dft", "known_error": "On magnetic metals in our tests, it missed measured formation enthalpies by 0.08 eV per atom and volumes by 2% on average. Its competing phases and elements may have used any of our builds. Put on one zero, their energies agreed within 0.13 meV per atom in nine of ten, but about one magnetic run in fifty ended in another state."}, "notes": ["A learned potential took the relaxation's first steps, and DFT finished it. No distortion of lower symmetry was looked for, except any that an order of spins or orbitals brings, so the crystal may be unstable against one.", "The values with spin–orbit coupling rest on a further run, with no atom moved and the spins started along c. All the others leave it out.", "The hull is built from a list of measured and predicted phases of these elements, in the same method. Most of those were relaxed by a learned potential and then loosely by DFT, which in a few left the potential's cell as it was.", "In our tests the cohesive energies of 22 transition metals missed by 0.4 eV per atom on average, and a compound carries its elements' errors in proportion.", "The states at the Fermi level are averaged over about 0.1 eV.", "Our list of phases has no other structure of this formula, so none was compared.", "r²SCAN can give a metal moments that are too large, or that the real one lacks, and can choose the wrong order."], "structure": {"cell": {"a": 5.769, "c": 3.579}, "sites": [["Ba", "2e", 0, 0.5, 0.5], ["Co", "1a", 0, 0, 0], ["Au", "1c", 0.5, 0.5, 0], ["N", "1b", 0, 0, 0.5]], "relaxed_in": "r²SCAN", "before_relaxation": {"source": "a calculated one from the Alexandria database", "space_group": "P4/mmm", "cell": {"a": 5.816, "c": 3.582}, "sites": [["Ba", "2e", 0, 0.5, 0.5], ["Co", "1a", 0, 0, 0], ["Au", "1c", 0.5, 0.5, 0], ["N", "1b", 0, 0, 0.5]]}}, "values": {"formation_energy_eV_per_atom": -0.613, "energy_above_hull_meV_per_atom": 35, "cohesive_energy_eV_per_atom": 4.02, "band_gap_eV": 0.0, "states_at_fermi_level_per_eV_per_atom": 0.44, "unenhanced_sommerfeld_coefficient_mJ_per_K2_per_mol_of_atoms": 1.03, "density_g_per_cm3": 7.59, "volume_Å3_per_atom": 23.83, "magnetic_order": "antiferromagnetic", "kind_of_order_is_decided_in_this_method": true, "net_moment_μB_per_formula_unit": 0.0, "formation_energy_with_spin_orbit_eV_per_atom": -0.607, "band_gap_with_spin_orbit_eV": 0.0, "states_at_fermi_level_with_spin_orbit_per_eV_per_atom": 0.44, "dimensions_of_bonding": 3, "is_polar": false, "nearest_neighbours_Å": {"Co–N": 1.79, "Ba–N": 2.88, "Ba–Au": 3.39}, "neighbours": {"Ba": "2 N at 2.88 Å (180° apart), 4 Co at 3.39 Å and 4 Au at 3.39 Å", "Co": "2 N at 1.79 Å (180° apart) and 8 Ba at 3.39 Å", "Au": "8 Ba at 3.39 Å and 2 Au at 3.58 Å", "N": "2 Co at 1.79 Å (180° apart) and 4 Ba at 2.88 Å [NCo₂Ba₄ octahedron]"}, "shortest_distances_of_other_pairs_Å": {"Ba–Ba": 3.58, "Co–Co": 3.58}, "lowest_mixture_of_other_formulas": [{"formula": "BaCoN", "space_group": "Pnma", "share_of_atoms": 0.6, "formation_energy_eV_per_atom": -0.553, "structure_is_from": "the Materials Project"}, {"formula": "BaAu", "space_group": "Pnma", "share_of_atoms": 0.4, "formation_energy_eV_per_atom": -0.789, "structure_is_from": "the Materials Project"}], "energy_above_that_mixture_meV_per_atom": 35}, "notes_on_the_results": {"notes": ["The formation energy is relative to bcc Ba, ferromagnetic fcc Co (lower in r²SCAN than its usual form), fcc Au and N₂ molecules."]}, "run_times": {"relaxation_and_ground_state": ["The learned potential PET-OMat, first guess at the structure, which DFT may not use (5 atoms): 10 s on 4 vCPUs (AMD EPYC).", "r²SCAN single point, 20 runs: from 6 s (5 atoms, 252 k-points, light settings) to 29 s (10 atoms, 160 k-points, spin-polarised, light settings) on 4 vCPUs (AMD EPYC), summing to 4.8 min.", "r²SCAN single point, 3 runs (spin-polarised): from 10 s (10 atoms, 360 k-points) to 16 s (20 atoms, 96 k-points, light settings) on 16 vCPUs, summing to 40 s.", "r²SCAN relaxation, 2 runs (5 atoms, 350 k-points, spin-polarised): 16 s (3 steps) and 19 s (5 steps) on 4 vCPUs (AMD EPYC).", "r²SCAN relaxation, 2 runs (10 atoms, spin-polarised, 5 steps): 10 s (192 k-points) and 17 s (160 k-points) on 16 vCPUs (AMD EPYC).", "r²SCAN single point with band energies (10 atoms, 360 k-points, bands at 100 k-points, spin-polarised): 18 s on 16 vCPUs (AMD EPYC).", "r²SCAN single point with density of states (10 atoms, 72 k-points, 576-point k-mesh for the density of states, spin-polarised): 16 s on 16 vCPUs (AMD EPYC).", "r²SCAN+SOC single point with density of states (10 atoms, 72 k-points, 576-point k-mesh for the density of states): 27 s on 16 vCPUs (AMD EPYC).", "Together these used 56 vCPU-minutes."]}}